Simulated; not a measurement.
{"formula": "WMnNi6", "space_group": "P4/mmm", "property": "plasma frequency and Fermi velocity", "method": {"name": "r²SCAN", "program": "The DFT code and BoltzTraP2 26.3.1", "known_error": "In our tests on 28 metals, its plasma frequencies missed the measured ones by 13% in the median and were mostly too high, most of all in the magnets Fe and FeSn, at 1.7 and 2.6 times the measured."}, "notes": ["BoltzTraP2 interpolated the bands from 300 irreducible k-points. The sums over the Fermi surface are at 300 K, without spin–orbit coupling. The plasma frequency is Drude's, unscreened. All electrons are taken to have one mean free path λ, which isn't calculated. Correlations that make electrons heavier are left out.", "These are the figures of the magnetic order that is given, and can change much with that order.", "The remaining notes are on the crystal's structure and ground state.", "r²SCAN can give a metal moments that are too large, or that the real one lacks, and can choose the wrong order."], "structure": {"cell": {"a": 3.584, "c": 7.126}, "sites": [["W", "1a", 0, 0, 0], ["Mn", "1b", 0, 0, 0.5], ["Ni", "1c", 0.5, 0.5, 0], ["Ni", "1d", 0.5, 0.5, 0.5], ["Ni", "4i", 0, 0.5, 0.2461]], "relaxed_in": "r²SCAN", "starting_structure": "a calculated one from the Alexandria database"}, "values": {"plasma_frequency_eV": 2.11, "rms_fermi_velocity_1e5_m_per_s": 2.51, "resistivity_times_mean_free_path_1e-16_ohm_m2": 37.8, "lowest_plasma_frequency_eV": 1.59, "highest_plasma_frequency_eV": 2.32, "resistivity_times_mean_free_path_along_best_axis_1e-16_ohm_m2": 29.6, "resistivity_times_mean_free_path_along_worst_axis_1e-16_ohm_m2": 84.4}, "ground_state": {"method": "r²SCAN", "program": "dft", "energy_above_hull_meV_per_atom": 26, "magnetic_order": "antiferromagnetic"}, "notes_on_the_results": {"notes": ["The plasma frequency is 2.32 eV in the ab plane and 1.59 along c, with a root mean square of 2.11. On their own k-mesh, these sums have 0.31 states per eV and atom at the Fermi level.", "The resistivity times λ is 29.6 × 10⁻¹⁶ Ω m² in the ab plane and 84.4 along c, with a harmonic mean of 37.8."]}, "run_times": {"this_property": ["r²SCAN single point with band energies, 7 runs (16 atoms, 484 k-points, spin-polarised): from 28 s (bands at 56 k-points) to 63 s (bands at 300 k-points) on 16 vCPUs, summing to 5.1 min.", "BoltzTraP2, band interpolation and Boltzmann transport, 3 runs (16 atoms, 22 bands): from 4 s (56 irreducible k-points) to 7 s (300 irreducible k-points) on 4 vCPUs (AMD EPYC), summing to 17 s.", "Together these used 82 vCPU-minutes."]}}